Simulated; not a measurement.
{"fragment": "SiCl2", "formula": "SiCl2", "face": "ZrSi₂(021)", "about": "Part of a network of reactions for the thermal atomic layer deposition of ZrSi2 on itself. The slab was cut from the crystal at rev-vdW-DF2's lattice (a = 3.698, b = 14.789, c = 3.674 Å), and is 8.9 Å thick, with its lowest 56% of atoms held and Si outermost. In rev-vdW-DF2 it had the lowest surface energy, by only 2.8%, of 36 endings of 9 low-index faces that aren't polar, each in its smallest cell, at chemical potentials midway between those of the film's equilibria with its two neighbouring solids. In rev-vdW-DF2's tests of this slab with Cl, CO and an adatom, a finer k-mesh than the energies' moved an energy of adsorption by up to 0.02 eV (1.3%), a wider cell (where the site was the same) by 0.03 eV (2.3%), and more held layers by 0.10 eV (7.1%), where the percentages are of those energies' mean size. By rev-vdW-DF2's static energies this ending would take up more Si even at the film's Si-poor limit, so a lone fragment here binds to a face that would probably be partly covered.", "method": "Plane-wave PAW DFT. rev-vdW-DF2 made the structures and vibrations, from starts that learned potentials proposed, and r²SCAN+rVV10, optB88-vdW and RPBE are single points on those structures. optB88-vdW is close kin to rev-vdW-DF2, so their agreement shows little, and RPBE has no dispersion, so it binds large fragments too weakly. A star marks what is adsorbed. Each fragment is alone in its cell on a clean face, where a film that grows is crowded and rough. Energies are electronic, with no zero-point energy unless they say so. The slab is Zr18Si36, with its lowest 30 atoms held, in a cell of 0.92 nm² by 25 Å, with a dipole correction. Its k-mesh is 2×2 shifted for structures and 3×3 for energies, which are extrapolated from a Gaussian smearing of 0.2 eV. Each energy had a search for lower electronic states. rev-vdW-DF2's also tested for a magnet, and the other methods have spin only where it found one. Free molecules and solids were relaxed in rev-vdW-DF2 too, in cells and meshes of their own, and each method has one cutoff for them and the slab. Atoms count as bonded within 1.22 times the sum of their covalent radii plus 0.1 Å, and hollows of different stacking aren't told apart. Wavenumbers are with the slab held still, so by the reduced mass the stretch of a bond to one of its atoms is too low, by up to about half where that atom is much the lighter.", "search": "The learned potential PET-MAD relaxed 112 starts, which were made by docking it at random sites. It then tried 64 changes to the lowest. Another learned potential relaxed 144 more starts. DFT relaxed 5 of the proposed structures.", "known_errors": ["Against 9 binding energies of H, O and small molecules on Ru, Rh and Ir, derived from measurements, the mean absolute error was 0.33 eV (29% of the mean size) in rev-vdW-DF2, 0.49 (43%) in r²SCAN+rVV10, 0.33 (29%) in optB88-vdW and 0.29 (25%) in RPBE. In rev-vdW-DF2, all of them were too strong. RPBE's error is mostly that of NH₃ and two alkanes, which it binds too weakly or not at all. In rev-vdW-DF2, 7 differences between them of over 0.2 eV (0.61 on average) were 25% off, and 100% had the right sign. So rev-vdW-DF2 missed our pass mark (0.2 eV and 25%, with differences under 50% off and 85% right in sign). Trends between faces are barely tested. No measured case had a halogen, a precursor or a large ligand, or was on Mo or a compound.", "A random 75 early fragments were searched again, about three times as hard and from another seed. In rev-vdW-DF2 that found a state over 0.1 eV lower (3% of a mean formation energy) in 6 of them, by at most 0.8 eV. The larger ones among them had had about 50 to 65 starts on PET-MAD, where later ones have 112."], "first_starts_that_became_something_else_on_PET-MAD": {"SiCl* + Cl*": 10, "2 Cl* + Si*": 4}, "adsorption_energy_eV": {"reaction": "SiCl2(g) → SiCl2*", "rev-vdW-DF2": -2.33, "r²SCAN+rVV10": -2.73, "optB88-vdW": -2.27, "RPBE": -1.68, "range": "1.05 eV, 47% of their mean size (0.46 eV without RPBE)", "signs": "agree"}, "formation_energy_eV": {"reaction": "2 HCl(g) + SiH4(g) → SiCl2* + 3 H2(g)", "rev-vdW-DF2": -2.52, "r²SCAN+rVV10": -2.65, "optB88-vdW": -2.53, "RPBE": -1.77, "range": "0.88 eV, 37% of their mean size (0.13 eV without RPBE)", "signs": "agree"}, "desorption": {"about": "Whole, by detailed balance with an ideal gas, assuming that every collision sticks with no barrier, on 15 sites a nm². It may react sooner. The adsorbate's atoms vibrate harmonically on a rigid slab, with imaginary modes and those under 50 cm⁻¹ raised to that, which understates the entropy of what is loosely bound.", "°C": [200, 300, 400], "rev-vdW-DF2_zero_point_change_on_adsorbing_eV": 0.04, "free_energy_of_adsorption_at_10_Pa_eV": {"rev-vdW-DF2": [-1.02, -0.77, -0.51], "r²SCAN+rVV10": [-1.43, -1.17, -0.92], "optB88-vdW": [-0.97, -0.71, -0.46], "RPBE": [-0.38, -0.12, 0.13]}, "log10_rate_constant_per_s": {"rev-vdW-DF2": [-7.0, -2.9, 0.0], "r²SCAN+rVV10": [-11.3, -6.4, -3.0], "optB88-vdW": [-6.4, -2.4, 0.4], "RPBE": [-0.1, 2.8, 4.8], "range": [11.2, 9.2, 7.8], "range_without_RPBE": [4.9, 4.0, 3.4]}}, "in_rev-vdW-DF2": {"bonded": "Si to 2 Si and 1 Zr", "bonds_to_the_slab_Å": {"Si2–Si(s)": [2.4, 2.4], "Si2–Zr(s)": [3.29]}, "own_bonds_Å": {"Cl1–Si2": 2.09, "Si2–Cl3": 2.11}, "bader_charge_e": -0.26, "bader_charges_e": {"Cl1": -0.74, "Si2": 1.22, "Cl3": -0.73}, "work_function_eV": {"clean": 4.95, "with_it": 5.17}, "d_band_centre_of_the_bonded_atoms_when_clean_eV": 1.29, "largest_move_of_a_slab_atom_Å": 0.11, "wavenumbers_cm-1": "42 58 76 99 117 219 277 460 491", "poses_and_their_eV_above_it_on_the_structures_mesh": [["Si to 2 Si and 1 Zr", 0.0], ["Cl to 1 Zr; Si to 2 Si and 2 Zr", 0.05], ["Si to 1 Si and 1 Zr", 0.39], ["Cl to 1 Zr; Si to 1 Si and 1 Zr", 0.42]], "structure_Å": "Cl1 0.00 0.00 2.56; Si2 1.29 -0.86 1.16; Cl3 2.72 -1.83 2.37; Zr(s) 3.07 -2.06 -1.33; Si(s) 2.36 0.55 -0.45; Si(s) 0.39 -2.40 -0.45"}, "run_times": ["a search for a fragment's poses with the learned potential PET-MAD (57 atoms): 197 s on 16 vCPUs (AMD EPYC).", "relaxations with a learned potential, and not DFT (57 atoms): 8 s on one shared H100.", "rev-vdW-DF2 relaxation of a slab, 6 runs (54 to 57 atoms): 18 to 117 s each on 16 vCPUs (AMD EPYC, Intel Xeon).", "rev-vdW-DF2 single point on a slab, with a search for lower electronic states, 4 runs (54 to 57 atoms): 11 to 237 s each on 16 vCPUs (AMD EPYC, Intel Xeon).", "r²SCAN+rVV10 single point on a slab, with a search for lower electronic states, 2 runs (54 to 57 atoms): 105 to 139 s each on 16 vCPUs (Intel Xeon).", "optB88-vdW single point on a slab, with a search for lower electronic states, 2 runs (54 to 57 atoms): 50 to 70 s each on 16 vCPUs (Intel Xeon).", "RPBE single point on a slab, with a search for lower electronic states, 2 runs (54 to 57 atoms): 11 to 16 s each on 16 vCPUs (AMD EPYC).", "rev-vdW-DF2 force constants of an adsorbate by finite differences in the DFT code (57 atoms): 155 s on 16 vCPUs (AMD EPYC)."]}